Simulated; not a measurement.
{"formula": "KNb13O33", "space_group": "C2/m", "property": "spin–orbit splittings at the band edges", "method": {"name": "r²SCAN with spin–orbit coupling", "program": "dft", "known_error": "In our tests on 11 semiconductors with no atom heavier than tellurium, r²SCAN's split-off energies were typically 5% under the measured ones (in Carrier and Wei, arXiv:cond-mat/0403409), while its gaps are usually too narrow, and its spin splittings have had only one test against measurement (Sakano et al., arXiv:1205.3005)."}, "notes": ["The bands, and so the gap, were made self-consistent with spin–orbit coupling, with no atom moved.", "The crystal has an inversion, which with time reversal keeps every level twofold, so no band's spins are split.", "Coordinates of k are in the reciprocal axes of the conventional cell.", "The remaining notes are on the crystal's structure and ground state.", "The gap in r²SCAN is typically 20 to 30% too narrow, by our tests."], "values": {"r²SCAN_gap_without_the_coupling_eV": 2.29, "r²SCAN_gap_with_the_coupling_eV": 2.29, "valence_top_at": "near k = (0.17, 0.5, 0)", "conduction_bottom_at": "zone-boundary point k = (1, 0, 0)", "valence_spin_splitting_meV": 0, "valence_spin_splitting_coefficient_α_eV_Å": 0, "conduction_spin_splitting_meV": 0, "conduction_spin_splitting_coefficient_α_eV_Å": 0}, "structure": {"cell": {"a": 22.685, "b": 3.823, "c": 15.42, "beta": 90.95}, "sites": [["K", "2a", 0, 0, 0], ["Nb", "2d", 0, 0.5, 0.5], ["Nb", "4i", 0.2078, 0, 0.1278], ["Nb", "4i", 0.276, 0, 0.3618], ["Nb", "4i", 0.3438, 0, 0.5929], ["Nb", "4i", 0.3613, 0, 0.0312], ["Nb", "4i", 0.4112, 0, 0.8208], ["Nb", "4i", 0.4307, 0, 0.2707], ["O", "2c", 0, 0, 0.5], ["O", "4i", 0.0699, 0, 0.7478], ["O", "4i", 0.1118, 0, 0.1668], ["O", "4i", 0.154, 0, 0.9977], ["O", "4i", 0.1804, 0, 0.4016], ["O", "4i", 0.2339, 0, 0.2368], ["O", "4i", 0.2483, 0, 0.6373], ["O", "4i", 0.2768, 0, 0.0689], ["O", "4i", 0.3047, 0, 0.4729], ["O", "4i", 0.3166, 0, 0.8863], ["O", "4i", 0.3477, 0, 0.3049], ["O", "4i", 0.3696, 0, 0.7108], ["O", "4i", 0.4013, 0, 0.1307], ["O", "4i", 0.4176, 0, 0.5472], ["O", "4i", 0.4259, 0, 0.9497], ["O", "4i", 0.4655, 0, 0.3794], ["O", "4i", 0.4869, 0, 0.7902]], "relaxed_in": "r²SCAN", "starting_structure": "a calculated one from the Materials Cloud three-dimensional crystals database, as copied in the data set Massive Atomic Diversity"}, "ground_state": {"method": "r²SCAN", "program": "dft", "energy_above_hull_meV_per_atom": 4, "magnetic_order": "none"}, "notes_on_the_results": {"notes": ["Without the coupling, neither edge is a threefold level that lies clear of the other bands, so no split-off energy is given."]}, "run_times": {"this_property": ["r²SCAN+SOC single point with band energies (47 atoms, 20 k-points, with a search for the band edges over many further k-points): 79 s on 16 vCPUs (AMD EPYC)."]}}